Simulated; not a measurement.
{"material": "amorphous Y₂O₃ on monolayer WS₂", "family": "amorphous insulators on monolayer channels", "design": {"channel": "WS2", "host": "Y", "guest": null, "share": 0.5, "nitrogen": 0}, "what": "one periodic stack of partly crystallised Y₂O₃ and monolayer WS₂, with two interfaces", "formula": "W12Y44H8O70S24", "method": "A stack is periodic, with one perfect trigonal prismatic sheet of 12 formula units between the two faces of a film of the insulator. The film was melted and quenched alone by the learned potential PET-MAD, with every mass set to 25 u, and four hydrogens on each face, which extra anions balance (two H₂O in an oxide). Restraints kept it within 21 Å, the anions apart, and each hydrogen on an anion near its face. That potential, with D3's dispersion, laid the sheet on the film and set the stack's height. Then r²SCAN+rVV10 relaxed its atoms for up to about eight steps at Γ, and r²SCAN at one other k-point lined up the sheet and the film's middle by the potentials at their atoms. The insulator's edges are medians over 6 cells of the glass alone, which PET-MAD quenched and r²SCAN relaxed. They are from PBE0 with 1/ε∞ of exact exchange, in one snapshot of PET-MAD's zero-point and 300 K vibrations. The sheet is cut from the 2H crystal, as r²SCAN+rVV10 relaxes that. Its edges are the free sheet's in HSE06, each moved as spin–orbit coupling moves r²SCAN's. The code is our DFT code, but for the crystal, the spin–orbit shifts and the glass's ε∞, which are VASP's.", "check_against_measurements": {"summary": "This method failed its check, against 20 barriers for holes by photoemission on MoS₂ and WS₂ of one or more layers. A change of insulator was 1.31 eV off (root mean square), where 0.5 was allowed and predicting no change gives 1.28. The values were 1.0 eV off, and the worst, one each of TiO₂ and ZnO, 2.5 eV. Three changes of channel on silica were 0.95 eV off, against 0.57. Six conduction edges by internal photoemission were from 0.4 eV too low to 1.4 eV too high. These figures are from before hydrogen was tethered to the anions in the melt. The channel's gap, which the barrier for electrons subtracts, is unchecked, as are the density, the permittivity and the bonds.", "properties": {}}, "caveats": ["The barriers rest on the dipoles of the film's faces, which the potential and the assumed amount of hydrogen set, and the standard errors leave that out. The potential feels no long-range field, and nothing keeps a film unpolarised. So a stack's barriers are for the film's middle, between faces whose own can differ by 2 eV. An insulator that is grown on a sheet may meet it quite differently, and its screening of the sheet's gap isn't included.", "A stack has a gap if r²SCAN gives it over 0.3 eV at its one k-point. The others are averaged in, and the mean is unsound if they are the majority.", "By our own rule, a cell is partly crystallised if its cations' strongest Bragg peak is over half a perfect crystal's. Glassy ones have 0.15 to 0.4 of it, and some lie between.", "The hybrid's gaps of these glasses can miss those of real films by about 2 eV either way. Silica's is 9.9 eV against a measured 8.9 (Afanas'ev and Stesmans, 2000).", "The quick quench leaves defects in some films, such as molecules of water, or silicon with under four anions."], "caution": "Some of these results are doubtful; see the notes after them.", "against_photoemission": "In this design's mean, the barrier for holes is 1.70 eV below one group's measured value.", "this_stack": {"electron_barrier_ev": 3.265, "hole_barrier_ev": null, "r2scan_gap_at_one_k_point_ev": 1.316}, "mean_of_all_stacks": {"electron_barrier_ev": 3.091, "hole_barrier_ev": null, "percent_with_a_gap": 100.0}, "partly_crystallised": true, "strongest_bragg_peak_of_the_cations": 0.657, "closest_pair_across_without_hydrogen": {"atoms": "S–O", "angstrom": 2.95}, "hydrogens_on_no_anion": 0, "quench_ps": 14.4, "structure_from_learned_potential": {"lattice_angstrom": [[10.97, 0.0, 0.0], [-5.485, 9.5, 0.0], [0.0, 0.0, 24.867]], "sites_fractional": [["W", 0.1551, 0.6743, 0.0589], ["S", 0.8228, 0.3422, 0.9952], ["S", 0.8217, 0.3408, 0.1218], ["W", 0.3247, 0.0091, 0.0576], ["S", 0.9884, 0.672, 0.9957], ["S", 0.9896, 0.6771, 0.1213], ["W", 0.1565, 0.177, 0.0572], ["S", 0.8213, 0.8395, 0.9942], ["S", 0.8236, 0.8426, 0.1201], ["W", 0.3222, 0.5074, 0.0591], ["S", 0.9888, 0.1768, 0.995], ["S", 0.985, 0.1706, 0.1187], ["W", 0.4889, 0.8415, 0.0588], ["S", 0.1551, 0.507, 0.9965], ["S", 0.1549, 0.5075, 0.1218], ["W", 0.4888, 0.341, 0.0584], ["S", 0.1564, 0.0099, 0.995], ["S", 0.1562, 0.009, 0.1177], ["W", 0.6561, 0.6746, 0.0582], ["S", 0.3233, 0.3435, 0.9951], ["S", 0.3214, 0.3402, 0.1212], ["W", 0.8203, 0.006, 0.0566], ["S", 0.4884, 0.6744, 0.9963], ["S", 0.4898, 0.6754, 0.1215], ["W", 0.6556, 0.176, 0.058], ["S", 0.3221, 0.8397, 0.9958], ["S", 0.322, 0.8423, 0.1215], ["W", 0.8222, 0.5074, 0.059], ["S", 0.4897, 0.1758, 0.9949], ["S", 0.4888, 0.1747, 0.1213], ["W", 0.988, 0.8403, 0.057], ["S", 0.6563, 0.5079, 0.9957], ["S", 0.6552, 0.5084, 0.1214], ["W", 0.9872, 0.3415, 0.0586], ["S", 0.6538, 0.0075, 0.9949], ["S", 0.657, 0.0101, 0.1203], ["O", 0.9727, 0.9195, 0.7867], ["O", 0.5727, 0.3122, 0.5099], ["O", 0.7673, 0.2317, 0.4343], ["O", 0.1004, 0.9805, 0.2366], ["O", 0.9817, 0.594, 0.2599], ["Y", 0.8791, 0.081, 0.492], ["Y", 0.2789, 0.6346, 0.3835], ["O", 0.5247, 0.5517, 0.8312], ["O", 0.3911, 0.8056, 0.5841], ["O", 0.2566, 0.6793, 0.2876], ["O", 0.6865, 0.4333, 0.3335], ["O", 0.9664, 0.2499, 0.5527], ["O", 0.4001, 0.8637, 0.375], ["Y", 0.2738, 0.7354, 0.6569], ["O", 0.3471, 0.8141, 0.8013], ["Y", 0.6243, 0.3475, 0.4247], ["O", 0.6689, 0.4332, 0.7869], ["Y", 0.2414, 0.3057, 0.413], ["Y", 0.8314, 0.0362, 0.7816], ["Y", 0.6579, 0.7345, 0.6846], ["O", 0.6935, 0.6904, 0.5034], ["O", 0.8706, 0.2937, 0.2706], ["O", 0.205, 0.1185, 0.3613], ["O", 0.4273, 0.2938, 0.2718], ["O", 0.046, 0.6848, 0.6493], ["Y", 0.8194, 0.349, 0.805], ["O", 0.2829, 0.9185, 0.7014], ["O", 0.965, 0.259, 0.7986], ["Y", 0.8619, 0.2039, 0.3595], ["O", 0.155, 0.4901, 0.6452], ["O", 0.4944, 0.1479, 0.3817], ["Y", 0.5542, 0.1956, 0.2981], ["O", 0.8803, 0.3979, 0.7183], ["Y", 0.5674, 0.7858, 0.5497], ["O", 0.9772, 0.4576, 0.8703], ["O", 0.7487, 0.9475, 0.4169], ["Y", 0.6888, 0.4105, 0.6942], ["O", 0.9542, 0.0919, 0.3082], ["Y", 0.9904, 0.4416, 0.455], ["O", 0.0788, 0.9411, 0.4453], ["O", 0.0051, 0.1846, 0.4193], ["Y", 0.4144, 0.3167, 0.7901], ["O", 0.3702, 0.9899, 0.4789], ["O", 0.2547, 0.4028, 0.325], ["O", 0.2114, 0.4742, 0.4494], ["O", 0.8421, 0.5926, 0.5613], ["O", 0.1942, 0.5128, 0.7862], ["O", 0.6557, 0.874, 0.2329], ["Y", 0.9662, 0.9616, 0.3757], ["O", 0.3247, 0.0923, 0.8078], ["Y", 0.2126, 0.0553, 0.5233], ["Y", 0.0941, 0.4563, 0.2774], ["O", 0.0596, 0.9677, 0.6605], ["Y", 0.5642, 0.9957, 0.4348], ["O", 0.9414, 0.0714, 0.8723], ["Y", 0.6121, 0.4921, 0.5589], ["O", 0.1361, 0.6947, 0.4312], ["Y", 0.0584, 0.357, 0.7228], ["O", 0.7127, 0.3292, 0.6127], ["O", 0.302, 0.5976, 0.8798], ["O", 0.5046, 0.6826, 0.3436], ["Y", 0.9207, 0.726, 0.478], ["Y", 0.3497, 0.4614, 0.6538], ["Y", 0.7758, 0.6688, 0.7984], ["O", 0.2034, 0.2529, 0.6135], ["O", 0.9779, 0.9843, 0.5452], ["O", 0.8086, 0.6728, 0.711], ["Y", 0.4196, 0.6705, 0.7906], ["Y", 0.0484, 0.8132, 0.725], ["Y", 0.1734, 0.8251, 0.2599], ["O", 0.5739, 0.5093, 0.6505], ["O", 0.2477, 0.2562, 0.4953], ["O", 0.4897, 0.4511, 0.4062], ["Y", 0.9503, 0.4785, 0.6043], ["O", 0.9148, 0.1287, 0.7009], ["Y", 0.291, 0.1283, 0.6666], ["Y", 0.8405, 0.1002, 0.241], ["O", 0.2878, 0.3217, 0.7229], ["Y", 0.4907, 0.8534, 0.2947], ["Y", 0.2008, 0.1916, 0.2814], ["O", 0.0821, 0.8269, 0.335], ["O", 0.6584, 0.0168, 0.5225], ["O", 0.3678, 0.104, 0.591], ["O", 0.4277, 0.5459, 0.5679], ["O", 0.4885, 0.2219, 0.7156], ["O", 0.104, 0.8213, 0.5402], ["Y", 0.2621, 0.9571, 0.3944], ["Y", 0.451, 0.0263, 0.7673], ["Y", 0.5035, 0.484, 0.3209], ["O", 0.6731, 0.1142, 0.7937], ["O", 0.7495, 0.8494, 0.6133], ["Y", 0.116, 0.3638, 0.8606], ["Y", 0.2041, 0.399, 0.5398], ["Y", 0.256, 0.7622, 0.5101], ["O", 0.1241, 0.8447, 0.8885], ["O", 0.0192, 0.4554, 0.3618], ["Y", 0.948, 0.7969, 0.6012], ["O", 0.6695, 0.0643, 0.3114], ["Y", 0.128, 0.0351, 0.8494], ["Y", 0.9719, 0.1006, 0.621], ["Y", 0.1388, 0.6696, 0.8433], ["O", 0.6668, 0.7981, 0.7703], ["O", 0.8462, 0.5211, 0.4381], ["O", 0.089, 0.5379, 0.5336], ["O", 0.0948, 0.2807, 0.225], ["O", 0.978, 0.666, 0.7939], ["O", 0.2466, 0.2679, 0.8512], ["Y", 0.9108, 0.6009, 0.3529], ["Y", 0.5694, 0.1513, 0.5605], ["O", 0.4289, 0.6733, 0.6966], ["O", 0.823, 0.7331, 0.3917], ["Y", 0.6183, 0.7097, 0.4223], ["O", 0.3924, 0.984, 0.2689], ["O", 0.4621, 0.761, 0.467], ["H", 0.1369, 0.3064, 0.1899], ["H", 0.642, 0.8118, 0.2034], ["H", 0.8997, 0.5353, 0.2386], ["H", 0.0954, 0.9913, 0.1983], ["H", 0.1681, 0.8643, 0.9232], ["H", 0.8849, 0.0393, 0.9042], ["H", 0.4828, 0.5271, 0.8664], ["H", 0.3505, 0.6328, 0.9133]]}, "structure_after_r2scan": {"lattice_angstrom": [[10.97, 0.0, 0.0], [-5.485, 9.5, 0.0], [0.0, 0.0, 24.867]], "sites_fractional": [["W", 0.1397, 0.7304, 0.0541], ["S", 0.8062, 0.3977, 0.9898], ["S", 0.8068, 0.3973, 0.117], ["W", 0.3084, 0.0645, 0.0534], ["S", 0.9733, 0.7281, 0.9901], ["S", 0.9732, 0.7316, 0.1167], ["W", 0.1396, 0.2313, 0.0518], ["S", 0.8051, 0.8945, 0.9898], ["S", 0.8097, 0.8987, 0.1155], ["W", 0.3062, 0.5641, 0.0536], ["S", 0.9729, 0.2335, 0.9893], ["S", 0.9709, 0.2295, 0.1146], ["W", 0.4746, 0.8973, 0.0551], ["S", 0.1396, 0.5652, 0.9904], ["S", 0.1392, 0.5629, 0.1171], ["W", 0.4735, 0.3965, 0.0533], ["S", 0.1422, 0.064, 0.9892], ["S", 0.1401, 0.0657, 0.1142], ["W", 0.64, 0.7297, 0.054], ["S", 0.3078, 0.3987, 0.9897], ["S", 0.306, 0.3962, 0.1157], ["W", 0.8062, 0.0635, 0.0521], ["S", 0.4745, 0.7319, 0.9914], ["S", 0.4727, 0.7287, 0.1174], ["W", 0.6406, 0.2311, 0.0536], ["S", 0.3095, 0.8965, 0.9922], ["S", 0.3064, 0.8977, 0.1177], ["W", 0.8066, 0.5635, 0.0539], ["S", 0.4744, 0.2307, 0.99], ["S", 0.4739, 0.2307, 0.1168], ["W", 0.9741, 0.8966, 0.0521], ["S", 0.6403, 0.5636, 0.9904], ["S", 0.6394, 0.5627, 0.117], ["W", 0.9723, 0.3985, 0.0531], ["S", 0.638, 0.0629, 0.9902], ["S", 0.6429, 0.0655, 0.117], ["O", 0.9668, 0.9073, 0.7893], ["O", 0.5784, 0.2967, 0.512], ["O", 0.7775, 0.2159, 0.4367], ["O", 0.1212, 0.9638, 0.2321], ["O", 0.9878, 0.5753, 0.2626], ["Y", 0.8832, 0.0645, 0.4927], ["Y", 0.289, 0.6219, 0.3882], ["O", 0.5216, 0.5327, 0.8319], ["O", 0.3945, 0.7879, 0.5859], ["O", 0.2668, 0.6627, 0.2889], ["O", 0.692, 0.4153, 0.336], ["O", 0.9723, 0.2341, 0.5528], ["O", 0.4098, 0.8499, 0.3768], ["Y", 0.274, 0.7164, 0.6581], ["O", 0.3528, 0.7978, 0.8082], ["Y", 0.6303, 0.3341, 0.4271], ["O", 0.6703, 0.4148, 0.789], ["Y", 0.2474, 0.2875, 0.4143], ["Y", 0.8299, 0.0177, 0.7761], ["Y", 0.6549, 0.7106, 0.685], ["O", 0.6959, 0.6725, 0.5044], ["O", 0.8824, 0.2865, 0.27], ["O", 0.2132, 0.1013, 0.3618], ["O", 0.4349, 0.2787, 0.2719], ["O", 0.0468, 0.6676, 0.6516], ["Y", 0.8156, 0.3258, 0.807], ["O", 0.2814, 0.8964, 0.7052], ["O", 0.9621, 0.2361, 0.7992], ["Y", 0.8692, 0.1873, 0.3621], ["O", 0.1546, 0.4719, 0.6465], ["O", 0.5027, 0.1327, 0.3851], ["Y", 0.5598, 0.1805, 0.3015], ["O", 0.881, 0.3837, 0.7218], ["Y", 0.5706, 0.7677, 0.5507], ["O", 0.9745, 0.4351, 0.8734], ["O", 0.7515, 0.9324, 0.4174], ["Y", 0.6882, 0.39, 0.6956], ["O", 0.961, 0.0751, 0.3082], ["Y", 0.9957, 0.4256, 0.4571], ["O", 0.0856, 0.9238, 0.4469], ["O", 0.0111, 0.1618, 0.4192], ["Y", 0.4193, 0.2982, 0.7911], ["O", 0.3761, 0.9746, 0.4818], ["O", 0.262, 0.3822, 0.3256], ["O", 0.2151, 0.4541, 0.4512], ["O", 0.8447, 0.5763, 0.5633], ["O", 0.1864, 0.5005, 0.7875], ["O", 0.6537, 0.8725, 0.2268], ["Y", 0.9738, 0.9457, 0.3774], ["O", 0.3287, 0.0744, 0.8126], ["Y", 0.2178, 0.0386, 0.525], ["Y", 0.1085, 0.4394, 0.2818], ["O", 0.0611, 0.9512, 0.6631], ["Y", 0.57, 0.9813, 0.4378], ["O", 0.9743, 0.0855, 0.885], ["Y", 0.6145, 0.4752, 0.5609], ["O", 0.1454, 0.6796, 0.4324], ["Y", 0.0565, 0.3428, 0.7238], ["O", 0.7149, 0.3117, 0.6148], ["O", 0.2972, 0.5696, 0.8818], ["O", 0.5141, 0.6675, 0.3434], ["Y", 0.9238, 0.7103, 0.4802], ["Y", 0.3488, 0.4417, 0.6552], ["Y", 0.7717, 0.65, 0.7995], ["O", 0.2077, 0.2347, 0.6148], ["O", 0.9804, 0.9669, 0.5463], ["O", 0.8085, 0.6536, 0.7129], ["Y", 0.4173, 0.6503, 0.7912], ["Y", 0.0465, 0.794, 0.7264], ["Y", 0.178, 0.8039, 0.2634], ["O", 0.5726, 0.4873, 0.6525], ["O", 0.253, 0.2389, 0.4966], ["O", 0.4953, 0.4359, 0.4076], ["Y", 0.9522, 0.4634, 0.6048], ["O", 0.9124, 0.1152, 0.6991], ["Y", 0.2923, 0.1104, 0.6684], ["Y", 0.8454, 0.0897, 0.2436], ["O", 0.2901, 0.3048, 0.725], ["Y", 0.4978, 0.8391, 0.2975], ["Y", 0.2083, 0.1707, 0.2819], ["O", 0.0864, 0.8107, 0.3367], ["O", 0.6627, 0.9989, 0.5241], ["O", 0.3716, 0.0864, 0.5935], ["O", 0.4311, 0.5294, 0.5699], ["O", 0.4879, 0.2012, 0.7189], ["O", 0.1071, 0.8048, 0.5422], ["Y", 0.2689, 0.9407, 0.3963], ["Y", 0.4493, 0.005, 0.7697], ["Y", 0.5087, 0.4666, 0.3223], ["O", 0.6729, 0.0946, 0.7939], ["O", 0.7504, 0.8265, 0.6146], ["Y", 0.1128, 0.3389, 0.861], ["Y", 0.2098, 0.3837, 0.5403], ["Y", 0.26, 0.7471, 0.5126], ["O", 0.1483, 0.8434, 0.8914], ["O", 0.026, 0.4367, 0.3641], ["Y", 0.9499, 0.7811, 0.6029], ["O", 0.68, 0.0545, 0.3102], ["Y", 0.1287, 0.0212, 0.8497], ["Y", 0.977, 0.0861, 0.6205], ["Y", 0.1378, 0.6484, 0.8443], ["O", 0.6645, 0.7778, 0.7704], ["O", 0.8532, 0.5061, 0.4401], ["O", 0.0943, 0.5234, 0.5353], ["O", 0.1011, 0.258, 0.2238], ["O", 0.9785, 0.6588, 0.7994], ["O", 0.253, 0.2544, 0.852], ["Y", 0.9164, 0.5845, 0.3552], ["Y", 0.5723, 0.1334, 0.5622], ["O", 0.4266, 0.6536, 0.6985], ["O", 0.8288, 0.7168, 0.3935], ["Y", 0.6252, 0.6952, 0.423], ["O", 0.3947, 0.9671, 0.2739], ["O", 0.4641, 0.7418, 0.4676], ["H", 0.1482, 0.2873, 0.1897], ["H", 0.6535, 0.7983, 0.2062], ["H", 0.9077, 0.4898, 0.2493], ["H", 0.1086, 0.9795, 0.195], ["H", 0.2455, 0.8952, 0.9022], ["H", 0.8851, 0.0435, 0.9032], ["H", 0.4681, 0.4971, 0.8648], ["H", 0.3537, 0.612, 0.9132]]}, "definitions": "The barrier for holes is the channel's valence edge less the insulator's, and that for electrons is the insulator's conduction edge less the channel's. By our own rule, the glass's valence edge passes over one filled level for every 20 anions, which in oxides usually puts it 0.2 to 0.7 eV under the highest, and with nitrogen can put it further. Its conduction edge passes over up to as many empty levels that are spread over fewer than ten atoms.", "notes_on_the_results": {"caveats": ["Half or more of this design's stacks partly crystallised, so its mean barriers aren't those of a wholly amorphous insulator."], "why_null": "The main method's barriers for holes are left null, as their mean misses the measurements on this pair by over 1 eV. So are any other method's that miss by as much, and any estimate that is made from them. Those for electrons share the same line-up and weren't compared, so they're doubtful too."}, "run_times": ["r²SCAN and HSE06 on the channel in our DFT code, 2 runs (3 to 12 atoms): 22 to 28 s each on 16 vCPUs (AMD EPYC, Intel Xeon).", "melt, quench and vibrations of the glass with PET-MAD, 6 runs (100 atoms): 794 to 1,457 s each on 4 vCPUs (AMD EPYC, Intel Xeon).", "r²SCAN relaxation of the glass in our DFT code, 6 runs (100 atoms): 71 to 793 s each on 16 vCPUs (AMD EPYC, Intel Xeon).", "levels of the glass in our DFT code, once with HSE06 and twice with dielectric-dependent PBE0, 6 runs (100 atoms): 268 to 374 s each on 16 vCPUs (AMD EPYC, Intel Xeon).", "melt and quench of the film with PET-MAD, 16 runs (122 atoms): 1,244 to 1,571 s each on 4 vCPUs (AMD EPYC).", "relaxation of the sheet on the film with PET-MAD and D3, 16 runs (158 atoms): 348 to 735 s each on 4 vCPUs (AMD EPYC).", "r²SCAN+rVV10 relaxation of the stack in our DFT code, 16 runs (158 atoms): 58 to 243 s each on 16 vCPUs (AMD EPYC, Intel Xeon)."]}